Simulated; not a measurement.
{"property": "core-level binding energies and their shifts (XPS)", "surface": "Mo(110), with half a layer of O in threefold hollows (2×1)", "species": "Hhfac (hexafluoroacetylacetone (enol)), adsorbed whole. 1 of its O is bonded to 3 Mo of the surface; 1 of its O is bonded to 2 Mo of the surface; 1 of its C is bonded to 1 Mo of the surface.", "structure_from": "r²SCAN+rVV10 in our DFT code relaxed it, after a search with a learned potential. It's the lowest structure found in which the adsorbate stays whole, but the search also met a lower product of a reaction. In that functional it lies at -1.60 eV from the clean slab and the free adsorbate.", "series": ["Core levels after adsorption of the β-diketones on Mo(110), with half a layer of O in threefold hollows (2×1), changing the end groups", "Core levels after adsorption of Hhfac on metals with adsorbed O, changing the metal, with its usual cover of O", "Core levels after adsorption of Hhfac on the metals, nitrides and oxides that meet in selective deposition, changing the surface"], "slab": "The slab was cut from the bulk crystal, with 4 atomic layers. The lowest 2 are held at the bulk's places. Here its cell has 64 Mo, 10 O, 5 C, 6 F and 2 H in all, on 1.12 nm², which makes 0.89 of the added species per nm². The pattern of O is borrowed from W(110).", "definition": "A binding energy is the energy that takes one electron out of that atom's core shell, with the other electrons relaxed and the nuclei held, as in the main line of an X-ray photoelectron spectrum (XPS). It counts from the Fermi level. For a shift from a gas, the clean face's work function is added. A shift is this line less the other, so that a positive one is a higher binding energy. Its initial-state part is the change in the depth of the shell's Kohn–Sham level without a hole, and its final-state part is the rest, which is negative where the hole is better screened. Satellites, multiplets and vibrations are left out.", "method": "Plane-wave PAW DFT in VASP 6.6.1, in r²SCAN, RPBE and PBEsol, all on that one structure, with a cutoff of 450 eV, real-space projectors, Gaussian smearing of 0.15 eV, a Γ-centred 3×3 mesh, and the Coulomb kernel cut off across the vacuum. The PAW files are Mo_sv, O, C, F and H. Each energy is the difference of two self-consistent total energies, with and without the hole (ΔSCF). The hole is spherical and has no spin, and the rest of the core is frozen. The runs have no spin. The electron goes to the Fermi level. Our own classical correction, for a charge and its mirror image with the calculated dipole, takes out the repulsion of the hole's periodic images. Charges are Bader's, from critic2, and count the hole's own. They're only a rough guide to a shift, since a hole makes its atom's basin swell, and the border between two atoms of one element moves easily. So a species' gain of Bader electrons overstates what the hole draws from the slab, most of all where its atom is bonded to the surface. A bond here is a distance within about 0.4 Å of the sum of two covalent radii.", "scale": "The calculation gives only differences, so each functional is made to match one measured line of each element, which no shift depends on: O 1s at 539.9 eV in H2O gas (as given by Ozaki et al., 2016); C 1s at 290.84 eV in CH4 gas (as given by Wang and Chong, 2025); F 1s at 694.31 eV in HF gas (as given by Beach, 1985); Mo 3d5/2 at 227.9 eV from the Fermi level in molybdenum (as given by the X-Ray Data Booklet).", "known_errors": "Our lab check was on faces of metals, clean and with atoms or small molecules. r²SCAN missed 19 measured shifts of the substrate's own top atoms by 0.07 eV on average, or 20% of their mean size (RPBE by 0.06 eV and PBEsol by 0.06 eV), and by 0.1 at most, and had the right sign in 15 of the 15 of 0.2 eV or more. It missed 34 binding energies by 0.20 eV on average, or 0.05% (RPBE by 0.26 eV and PBEsol by 0.27 eV), and by 0.7 at most. In a change of those from one species or surface to another it missed by 0.29 eV, or 23% of the changes' mean size. That met our own marks. It had no case like this one, with such a species on this sort of substrate, so these values' errors may be larger. On the molecules by which we chose the PAW files, r²SCAN's shifts differed on average from those of all-electron PySCF, whose whole core relaxes, by 0.03 eV for O (2%; 8 molecules; 0.05 eV in the final-state part alone), 0.05 eV for C (1%; 10 molecules; 0.03 eV in the final-state part alone), 0.03 eV for F (3%; 8 molecules; 0.01 eV in the final-state part alone) and 0.17 eV for Mo (3%; 4 molecules; 0.04 eV in the final-state part alone). In tests on Al, Cu or Ru, a line moved by 0.02 eV on average and 0.07 at most with the holes twice as far apart, at the same coverage (6 holes, in PBEsol); by 0.01 eV on average and 0.02 at most with a finer k-mesh (6 holes, in PBEsol); by 0.04 eV on average and 0.14 at most with a cutoff of 600 eV and exact projectors (6 holes, in r²SCAN). At the top of a tall species the holes' distance moved one by 0.11 eV. No thicker slab of a metal was tested. No shift of a surface species from a free molecule was checked against measurements, and such a one also has the error of the face's vacuum level. The lines are for this coverage, and include the field of the species in the other cells. In three PBEsol tests outside metals, a quarter of the coverage moved a line by 0.14 to 0.37 eV, or 14 to 27% of the species' change to the vacuum level. A line also depends on its structure: bonds 0.02 Å shorter moved one molecule's Hf 4f by 0.22 eV.", "substrate": {"about": "Its own lines are of a hole in a supercell of 64 atoms of the bulk crystal, at the slab's calculated lattice. The scales' crystals have lattices of their own, so even a pure metal's line can differ a little from the one that sets its scale.", "binding_energy_eV": {"Mo 3d5/2": {"r²SCAN": 227.9, "RPBE": 227.9, "PBEsol": 227.9}}, "clean_face's_work_function_eV": {"r²SCAN": 5.09, "RPBE": 4.9, "PBEsol": 5.16}, "work_function_with_the_species_in_r²SCAN_eV": 5.06}, "lines": [{"line": "O 1s", "atom": "O1", "which_is": "O in Hhfac, bonded to C, and to 3 Mo of the surface", "atoms_like_it_with_itself": 1, "bond_lengths_ang": {"C": [1.36], "surface Mo": [2.13, 2.27, 2.34]}, "height_over_the_clean_face's_outermost_heavy_atom_ang": 0.4, "binding_energy_eV": {"r²SCAN": 532.21, "RPBE": 532.18, "PBEsol": 532.39}, "shifts": [{"from": "free Hhfac's O bonded to C", "eV": {"RPBE": -1.61, "PBEsol": -1.4}, "initial-state_part_in_r²SCAN_eV": 1.25, "final-state_part_in_r²SCAN_eV": -2.85}], "in_r²SCAN": {"bader_charge_without_and_with_the_hole_e": [-1.22, -0.77], "species'_gain_of_bader_electrons_with_the_hole": 0.53, "correction_for_the_hole's_images_already_included_eV": -0.01}}, {"line": "C 1s", "atom": "C2", "which_is": "C in Hhfac, bonded to O and 2 C, and to Mo of the surface", "atoms_like_it_with_itself": 1, "bond_lengths_ang": {"O": [1.46], "C": [1.48, 1.52], "surface Mo": [2.38]}, "height_over_the_clean_face's_outermost_heavy_atom_ang": 1.2, "binding_energy_eV": {"r²SCAN": 285.74, "RPBE": 285.73, "PBEsol": 285.9}, "shifts": [{"from": "free Hhfac's C bonded to O and 2 C (the one at 294.33 eV in r²SCAN, 1.31, 1.36 and 1.52 Å from its heavy neighbours)", "eV": {"r²SCAN": -3.49, "RPBE": -3.37, "PBEsol": -3.21}, "initial-state_part_in_r²SCAN_eV": -0.87, "final-state_part_in_r²SCAN_eV": -2.62}], "in_r²SCAN": {"bader_charge_without_and_with_the_hole_e": [0.28, -0.53], "species'_gain_of_bader_electrons_with_the_hole": 0.62, "correction_for_the_hole's_images_already_included_eV": -0.03}}, {"line": "F 1s", "atom": "F3", "which_is": "F in Hhfac, bonded to C", "atoms_like_it_with_itself": 6, "bond_lengths_ang": {"C": [1.35]}, "height_over_the_clean_face's_outermost_heavy_atom_ang": 1.9, "binding_energy_eV": {"r²SCAN": 687.46, "RPBE": 687.39, "PBEsol": 687.4}, "shifts": [{"from": "free Hhfac's F bonded to C (the mean of 6 such atoms, at 694.49 eV in r²SCAN, which lie from 694.41 to 694.63)", "eV": {"r²SCAN": -1.93, "RPBE": -1.97, "PBEsol": -1.89}, "initial-state_part_in_r²SCAN_eV": -0.06, "final-state_part_in_r²SCAN_eV": -1.87}], "in_r²SCAN": {"bader_charge_without_and_with_the_hole_e": [-0.67, 0.04], "species'_gain_of_bader_electrons_with_the_hole": 0.37, "range_of_the_like_atoms'_initial-state_shifts_from_this_one_eV": [-0.17, 0.22], "correction_for_the_hole's_images_already_included_eV": -0.12}}, {"line": "O 1s", "atom": "O4", "which_is": "O in Hhfac, bonded to H and C, and to 2 Mo of the surface", "atoms_like_it_with_itself": 1, "bond_lengths_ang": {"H": [0.98], "C": [1.46], "surface Mo": [2.21, 2.34]}, "height_over_the_clean_face's_outermost_heavy_atom_ang": 0.7, "binding_energy_eV": {"r²SCAN": 533.74, "RPBE": 533.7, "PBEsol": 533.83}, "shifts": [{"from": "free Hhfac's O bonded to H and C", "eV": {"RPBE": -1.62, "PBEsol": -1.41}, "initial-state_part_in_r²SCAN_eV": 1.12, "final-state_part_in_r²SCAN_eV": -2.72}], "in_r²SCAN": {"bader_charge_without_and_with_the_hole_e": [-1.24, -0.81], "species'_gain_of_bader_electrons_with_the_hole": 0.52, "correction_for_the_hole's_images_already_included_eV": -0.02}}, {"line": "C 1s", "atom": "C5", "which_is": "C in Hhfac, bonded to 2 C and O", "atoms_like_it_with_itself": 1, "bond_lengths_ang": {"C": [1.34, 1.51], "O": [1.36]}, "binding_energy_eV": {"r²SCAN": 285.93, "RPBE": 285.8, "PBEsol": 285.95}, "shifts": [{"from": "free Hhfac's C bonded to O and 2 C (the one at 294.47 eV in r²SCAN, 1.23, 1.43 and 1.54 Å from its heavy neighbours)", "eV": {"r²SCAN": -3.44, "RPBE": -3.4, "PBEsol": -3.26}, "initial-state_part_in_r²SCAN_eV": -0.64, "final-state_part_in_r²SCAN_eV": -2.8}], "in_r²SCAN": {"bader_charge_without_and_with_the_hole_e": [0.45, -0.57], "species'_gain_of_bader_electrons_with_the_hole": 0.69, "correction_for_the_hole's_images_already_included_eV": -0.03}}, {"line": "C 1s", "atom": "C6", "which_is": "C in Hhfac, bonded to 3 F and C", "atoms_like_it_with_itself": 2, "bond_lengths_ang": {"F": [1.33, 1.35, 1.36], "C": [1.52]}, "height_over_the_clean_face's_outermost_heavy_atom_ang": 2.2, "binding_energy_eV": {"r²SCAN": 291.69, "RPBE": 291.43, "PBEsol": 291.49}, "shifts": [{"from": "free Hhfac's C bonded to 3 F and C (the one at 299.11 eV in r²SCAN, 1.34, 1.34, 1.34 and 1.52 Å from its heavy neighbours)", "eV": {"r²SCAN": -2.33, "RPBE": -2.35, "PBEsol": -2.25}, "initial-state_part_in_r²SCAN_eV": -0.19, "final-state_part_in_r²SCAN_eV": -2.14}], "in_r²SCAN": {"bader_charge_without_and_with_the_hole_e": [1.8, 0.81], "species'_gain_of_bader_electrons_with_the_hole": 0.51, "correction_for_the_hole's_images_already_included_eV": -0.08}}, {"line": "C 1s", "atom": "C7", "which_is": "C in Hhfac, bonded to H and 2 C", "atoms_like_it_with_itself": 1, "bond_lengths_ang": {"H": [1.08], "C": [1.34, 1.48]}, "height_over_the_clean_face's_outermost_heavy_atom_ang": 2.0, "binding_energy_eV": {"r²SCAN": 284.24, "RPBE": 284.18, "PBEsol": 284.3}, "shifts": [{"from": "free Hhfac's C bonded to H and 2 C", "eV": {"r²SCAN": -2.46, "RPBE": -2.49, "PBEsol": -2.36}, "initial-state_part_in_r²SCAN_eV": 0.11, "final-state_part_in_r²SCAN_eV": -2.57}], "in_r²SCAN": {"bader_charge_without_and_with_the_hole_e": [0.13, -1.22], "species'_gain_of_bader_electrons_with_the_hole": 0.68, "correction_for_the_hole's_images_already_included_eV": -0.03}}, {"line": "Mo 3d5/2", "atom": "Mo8", "which_is": "surface Mo bonded to O and 10 Mo, and to 2 O of the species", "atoms_like_it_with_itself": 1, "bond_lengths_ang": {"O": [2.1], "Mo": "2.64 to 3.19", "species O": [2.13, 2.34]}, "height_over_the_clean_face's_outermost_heavy_atom_ang": -1.1, "binding_energy_eV": {"r²SCAN": 228.43, "RPBE": 228.39, "PBEsol": 228.39}, "shifts": [{"from": "the substrate's own line", "eV": {"r²SCAN": 0.53, "RPBE": 0.49, "PBEsol": 0.5}, "initial-state_part_in_r²SCAN_eV": 0.63, "final-state_part_in_r²SCAN_eV": -0.1}], "in_r²SCAN": {"bader_charge_without_and_with_the_hole_e": [0.7, 0.25], "correction_for_the_hole's_images_already_included_eV": 0.0}}, {"line": "Mo 3d5/2", "atom": "Mo9", "which_is": "surface Mo bonded to 2 O and 10 Mo, and to C of the species", "atoms_like_it_with_itself": 1, "bond_lengths_ang": {"O": [2.07, 2.07], "Mo": "2.70 to 3.27", "species C": [2.38]}, "height_over_the_clean_face's_outermost_heavy_atom_ang": -0.9, "binding_energy_eV": {"r²SCAN": 228.3, "RPBE": 228.25, "PBEsol": 228.25}, "shifts": [{"from": "the substrate's own line", "eV": {"r²SCAN": 0.41, "RPBE": 0.36, "PBEsol": 0.35}, "initial-state_part_in_r²SCAN_eV": 0.51, "final-state_part_in_r²SCAN_eV": -0.1}], "in_r²SCAN": {"bader_charge_without_and_with_the_hole_e": [0.8, 0.33], "correction_for_the_hole's_images_already_included_eV": 0.0}}, {"line": "Mo 3d5/2", "atom": "Mo10", "which_is": "surface Mo bonded to 2 O and 10 Mo, and to O of the species", "atoms_like_it_with_itself": 1, "bond_lengths_ang": {"O": [2.03, 2.09], "Mo": "2.67 to 3.15", "species O": [2.27]}, "height_over_the_clean_face's_outermost_heavy_atom_ang": -1.1, "binding_energy_eV": {"r²SCAN": 228.34, "RPBE": 228.29, "PBEsol": 228.29}, "shifts": [{"from": "the substrate's own line", "eV": {"r²SCAN": 0.44, "RPBE": 0.4, "PBEsol": 0.4}, "initial-state_part_in_r²SCAN_eV": 0.54, "final-state_part_in_r²SCAN_eV": -0.1}], "in_r²SCAN": {"bader_charge_without_and_with_the_hole_e": [0.74, 0.28], "correction_for_the_hole's_images_already_included_eV": 0.0}}, {"line": "Mo 3d5/2", "atom": "Mo11", "which_is": "surface Mo bonded to O and 10 Mo, and to O of the species", "atoms_like_it_with_itself": 2, "bond_lengths_ang": {"O": [2.05], "Mo": "2.60 to 3.21", "species O": [2.34]}, "height_over_the_clean_face's_outermost_heavy_atom_ang": -1.1, "binding_energy_eV": {"r²SCAN": 228.16, "RPBE": 228.1, "PBEsol": 228.11}, "shifts": [{"from": "the substrate's own line", "eV": {"r²SCAN": 0.26, "RPBE": 0.2, "PBEsol": 0.21}, "initial-state_part_in_r²SCAN_eV": 0.42, "final-state_part_in_r²SCAN_eV": -0.16}], "in_r²SCAN": {"bader_charge_without_and_with_the_hole_e": [0.53, 0.1], "range_of_the_like_atoms'_initial-state_shifts_from_this_one_eV": [0.0, 0.08], "correction_for_the_hole's_images_already_included_eV": 0.0}}], "agreement_of_the_functionals": {"shifts_whose_sign_they_agree_on": 11, "shifts_whose_sign_they_disagree_on": 0, "their_mean_span": "0.13 eV, or 8% of the shifts' mean size"}, "clean_face's_top_atoms'_binding_energies_in_r²SCAN_eV": ["O bonded to 3 Mo, 0.0 Å deep: 530.12", "Mo bonded to 2 O and 10 Mo, 1.1 Å deep: 228.29", "Mo bonded to O and 10 Mo, 1.2 Å deep: 228.05", "Mo bonded to 14 Mo, 3.4 Å deep: 228.01"], "structure": {"about": "In Å, with z along the outward normal. The atoms with lines are numbered, and the rest of the species and the slab's nearest atoms follow.", "cell_ang": [[10.891, 0.0, 0.0], [-3.63, 10.268, 0.0], [0.0, 0.0, 22.0]], "atoms": ["O1 0.00 0.00 0.00", "C2 0.27 -2.82 0.83", "F3 -1.50 1.61 1.55", "O4 1.56 -2.34 0.36", "C5 -0.36 -0.44 1.24", "C6 0.56 -3.96 1.79", "C7 -0.36 -1.72 1.61", "Mo8 1.25 -0.91 -1.46", "Mo9 -0.48 -3.45 -1.34", "Mo10 -1.42 -0.88 -1.54", "Mo11 0.28 1.76 -1.53", "F 1.37 -3.54 2.81", "F 1.23 -4.99 1.23", "F -0.56 -4.42 2.34", "C -0.73 0.69 2.16", "F 0.37 1.34 2.58", "F -1.39 0.26 3.24", "H -0.79 -1.96 2.57", "H 2.23 -2.10 1.03", "O -2.83 0.07 -0.43", "O 1.76 2.59 -0.38", "O -1.07 -5.17 -0.35", "O -2.08 -2.51 -0.40", "O 2.76 0.03 -0.36", "O 3.79 -2.53 -0.38", "Mo 2.21 -3.37 -1.49", "Mo -2.32 1.70 -1.54", "Mo -0.57 4.28 -1.58", "Mo 1.32 2.96 -3.72", "Mo -2.30 -2.20 -3.75", "Mo 0.40 -2.18 -3.71", "Mo -0.49 0.39 -3.75", "Mo 0.42 -6.01 -1.48", "Mo 2.22 0.39 -3.70", "Mo -4.21 -0.78 -1.63", "Mo -3.31 -3.41 -1.63", "Mo 4.10 -0.90 -1.55", "Mo 3.16 1.63 -1.52", "Mo -1.42 -4.76 -3.75", "Mo -1.42 2.97 -3.77", "Mo -3.22 0.39 -3.74", "Mo 2.26 4.19 -1.52", "O -3.75 2.62 -0.40"]}, "run_times": ["the ground state of a slab in VASP, in PBEsol and then RPBE and then r²SCAN (87 atoms): 3,670 s on 16 vCPUs (AMD EPYC).", "a core hole of a slab in VASP, in PBEsol and then RPBE and then r²SCAN, 11 runs (87 atoms): 3,041 to 6,581 s each on 16 vCPUs (AMD EPYC)."]}